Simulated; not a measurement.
{"formula": "LaCu2Al4", "space_group": "Pnma", "property": "relaxed structure and formation energy", "method": {"name": "r²SCAN", "program": "dft", "known_error": "On alloys and other crystals with few anions or none in our tests, it missed measured formation enthalpies by 0.05 eV per atom and volumes by 1.5% on average. Its competing phases and elements may have used any of our builds. Put on one zero, their energies agreed within 0.13 meV per atom in nine of ten, but about one magnetic run in fifty ended in another state."}, "notes": ["A learned potential took the relaxation's first steps, and DFT finished it. No distortion of lower symmetry was looked for, except any that an order of spins or orbitals brings, so the crystal may be unstable against one.", "The hull is built from a list of measured and predicted phases of these elements, in the same method. Most of those were relaxed by a learned potential and then loosely by DFT, which in a few left the potential's cell as it was.", "In our tests the cohesive energies of 22 transition metals missed by 0.4 eV per atom on average, and a compound carries its elements' errors in proportion.", "The states at the Fermi level are averaged over about 0.1 eV.", "A label such as Cu1 counts that element's sites, in the structure's order.", "The formation energy is relative to double hcp La, fcc Cu and fcc Al.", "Our list of phases has no other structure of this formula, so none was compared."], "structure": {"cell": {"a": 16.992, "b": 4.114, "c": 7.108}, "sites": [["La", "4c", 0.1154, 0.25, 0.0073], ["Cu", "4c", 0.2387, 0.25, 0.5243], ["Cu", "4c", 0.4603, 0.25, 0.8308], ["Al", "4c", 0.0969, 0.25, 0.5022], ["Al", "4c", 0.3008, 0.25, 0.2085], ["Al", "4c", 0.3092, 0.25, 0.8308], ["Al", "4c", 0.4627, 0.25, 0.2152]], "relaxed_in": "r²SCAN", "before_relaxation": {"source": "a calculated one from the Alexandria database", "space_group": "Pnma", "cell": {"a": 17.093, "b": 4.145, "c": 7.118}, "sites": [["La", "4c", 0.1162, 0.25, 0.0081], ["Cu", "4c", 0.238, 0.25, 0.5239], ["Cu", "4c", 0.46, 0.25, 0.8247], ["Al", "4c", 0.0956, 0.25, 0.5028], ["Al", "4c", 0.3017, 0.25, 0.209], ["Al", "4c", 0.3096, 0.25, 0.8293], ["Al", "4c", 0.4628, 0.25, 0.222]]}}, "values": {"formation_energy_eV_per_atom": -0.433, "energy_above_hull_meV_per_atom": 16, "cohesive_energy_eV_per_atom": 4.16, "band_gap_eV": 0.0, "states_at_fermi_level_per_eV_per_atom": 0.27, "unenhanced_sommerfeld_coefficient_mJ_per_K2_per_mol_of_atoms": 0.64, "density_g_per_cm3": 5.0, "volume_Å3_per_atom": 17.75, "magnetic_order": "none", "dimensions_of_bonding": 3, "is_polar": false, "nearest_neighbours_Å": {"Cu–Al": 2.41, "La–Al": 3.21}, "neighbours": {"La": "11 Al at 3.21 to 3.60 Å and 5 Cu (2 at 3.22, 2 at 3.34 and 1 at 3.57 Å)", "Cu1": "7 Al at 2.41 to 2.61 Å and 2 La at 3.22 Å", "Cu2": "7 Al at 2.46 to 2.73 Å, 3 La (2 at 3.34 and 1 at 3.57 Å) and 2 Cu at 3.44 Å", "Al1": "4 Cu (1 at 2.41, 2 at 2.58 and 1 at 2.61 Å), 7 Al (3 at 2.75, 2 at 2.87 and 2 at 3.07 Å) and 2 La at 3.53 and 3.60 Å", "Al2": "3 Cu (1 at 2.48 and 2 at 2.53 Å), 6 Al at 2.69 to 3.07 Å and 3 La (2 at 3.28 and 1 at 3.46 Å)", "Al3": "4 Cu (1 at 2.49, 1 at 2.57 and 2 at 2.61 Å), 5 Al (1 at 2.69, 2 at 2.87 and 2 at 2.91 Å) and 3 La (2 at 3.34 and 1 at 3.52 Å)", "Al4": "3 Cu (2 at 2.46 and 1 at 2.73 Å), 4 Al at 2.75 Å and 3 La (2 at 3.21 and 1 at 3.26 Å)"}, "lowest_mixture_of_other_formulas": [{"formula": "LaCu2Al5", "space_group": "Immm", "share_of_atoms": 0.429, "formation_energy_eV_per_atom": -0.417, "structure_is_from": "Alexandria"}, {"formula": "LaCuAl3", "space_group": "I4mm", "share_of_atoms": 0.357, "formation_energy_eV_per_atom": -0.513, "structure_is_from": "the Materials Project"}, {"formula": "LaCu6Al5", "space_group": "Fddd", "share_of_atoms": 0.214, "formation_energy_eV_per_atom": -0.406, "structure_is_by_analogy": true}], "energy_above_that_mixture_meV_per_atom": 16}, "notes_on_the_results": {"notes": ["No lower state came from starting with parallel or opposed spins."]}, "run_times": {"relaxation_and_ground_state": ["The learned potential PET-MAD, first guess at the structure, which DFT may not use (28 atoms): 9 s on 4 vCPUs (Intel Xeon).", "r²SCAN single point (28 atoms, 20 k-points, spin-polarised): 31 s on 4 vCPUs (AMD EPYC).", "r²SCAN single point, 11 runs: from 10 s (28 atoms, 80 k-points, light settings) to 94 s (56 atoms, 40 k-points, spin-polarised, light settings) on 16 vCPUs, summing to 5.9 min.", "r²SCAN relaxation (28 atoms, 100 k-points, 5 steps): 24 s on 16 vCPUs (AMD EPYC).", "r²SCAN single point with band energies (28 atoms, 100 k-points, bands at 118 k-points): 45 s on 16 vCPUs (AMD EPYC).", "Together these used 1.9 vCPU-hours."]}}